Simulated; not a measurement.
{"formula": "AgNiF3", "space_group": "Cmcm", "property": "magnetic ground state among collinear orders", "method": {"name": "r²SCAN+U (U = 2.4 eV on Ni)", "program": "dft", "known_error": "On oxides and halides with a U in our tests, it told rightly whether a magnet has a net moment or is an antiferromagnet in 158 of 184, missed measured ordered moments by 0.3 μB on average, and gave an order to 10 of 11 that really have none. Its competing phases and elements may have used one too. Put on one zero, their energies agreed within 0.13 meV per atom in nine of ten, but about one magnetic run in fifty ended in another state."}, "notes": ["The moments are spins alone, and a site's is that within a sphere whose radius is about 0.4 of its atom's shortest bond.", "A label such as F2 counts that element's sites, in the structure's order.", "In our tests on five chlorides and bromides, the gap in r²SCAN with a U was up to 1.5 eV too narrow. We have tested no fluoride, whose gap may be several eV too narrow."], "caution": "Some of these results are doubtful; see the notes after them.", "values": {"magnetic_order": "antiferromagnetic", "kind_of_order_is_decided_in_this_method": true, "net_moment_μB_per_formula_unit": 0.0, "site_moments_μB": {"Ni": [1.74, -1.74], "F2": [0.06, -0.06]}, "list_of_orders": [{"order": "spins opposed in none of the Ni–Ni pairs at 3.01 Å, all at 3.78 Å and all at 5.52 Å", "energy_meV_per_magnetic_atom": -13.3}, {"order": "the ground state's order (spins opposed in none of the Ni–Ni pairs at 3.01 Å, all at 3.78 Å and none at 5.52 Å)", "energy_meV_per_magnetic_atom": -13.2}, {"order": "spins opposed in half of the Ni–Ni pairs at 3.01 Å, all at 3.78 Å and 1/4 at 5.52 Å", "energy_meV_per_magnetic_atom": -12.5}, {"order": "spins opposed in half of the Ni–Ni pairs at 3.01 Å, all at 3.78 Å and 3/4 at 5.52 Å", "energy_meV_per_magnetic_atom": -12.4}, {"order": "parallel spins", "energy_meV_per_magnetic_atom": 0}]}, "structure": {"cell": {"a": 3.009, "b": 10.575, "c": 7.586}, "sites": [["Ag", "4c", 0, 0.2548, 0.25], ["Ni", "4a", 0, 0, 0], ["F", "4c", 0, 0.9455, 0.25], ["F", "8f", 0, 0.3755, 0.5436]], "relaxed_in": "r²SCAN+U (U = 2.4 eV on Ni)", "starting_structure": "a calculated one from the Materials Project"}, "ground_state": {"method": "r²SCAN+U", "program": "dft", "energy_above_hull_meV_per_atom": 7}, "notes_on_the_results": {"notes": ["By their coarse meshes of k-points, the list's energies can be several meV off.", "The crystal lies 7 meV per atom above another structure of this formula, one from our own calculations in space group Pnma.", "Spins are parallel out to 3.01 Å, and opposed in all of the Ni–Ni pairs at 3.79 Å and in all at 4.84 Å. The spins form alternating (001) layers, 3.8 Å apart. The pairs that F bridges at over 140° are Ni–F–Ni at 3.79 Å (146°), all opposed.", "This is the lowest state found from 12 collinear starts. The list's distances and energies, per Ni, are from rougher runs with fewer k-points, on the structure relaxed from parallel spins. With the two compared states relaxed and with the full k-points, this state lies 13.7 meV per Ni below parallel spins. The order that is lowest in the list has no final run to set against this one, so the pattern of the opposed spins is in doubt. The list leaves out further states, from −10.7 up."]}}